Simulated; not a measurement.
{"step": "Rh(cod)(Cp)* → Rh(Cp)* + cod*", "covered_by": "NH*, 14 in the cell, or 7.9 a nm²", "abbreviations": {"cod": "1,5-cyclooctadiene, C8H12", "Cp": "cyclopentadienyl, C5H5"}, "face": "Rh(211)", "about": "Part of a network of reactions for the thermal atomic layer deposition of Rh on itself. The slab was cut from the crystal at rev-vdW-DF2's lattice (a = 3.811 Å), and is 8.4 Å thick, with its lowest 50% of atoms held. It has (111) terraces three atoms wide, between (100) steps. In rev-vdW-DF2's tests of this slab with Cl, CO and an adatom, a finer k-mesh than the energies' moved an energy of adsorption by up to 0.02 eV (1.3%), a wider cell (where the site was the same) by 0.006 eV (0.4%), and more held layers by 0.03 eV (1.7%), where the percentages are of those energies' mean size. The clean slab has no moment in rev-vdW-DF2, but r²SCAN+rVV10 has a magnetic state that is 2 meV an atom lower, which isn't used.", "method": "Plane-wave PAW DFT in our DFT code. rev-vdW-DF2 made the structures and vibrations, from starts that learned potentials proposed, and r²SCAN+rVV10, optB88-vdW and RPBE are single points on those structures. optB88-vdW is close kin to rev-vdW-DF2, so their agreement shows little. RPBE has no dispersion, so it binds large fragments too weakly, to the slab and to each other. A star marks what is adsorbed. Energies are electronic, with no zero-point energy unless they say so. PET-MAD ran with D3 dispersion. The slab is Rh120, with its lowest 60 atoms held, in a cell of 1.78 nm² by 30 Å, with a dipole correction. Its k-mesh is 2×2 shifted for structures and 2×2 shifted for energies, which are extrapolated from a Gaussian smearing of 0.2 eV. Each energy had a search for lower electronic states. rev-vdW-DF2's also tested for a magnet, and the other methods have spin only where it found one. In a bond or a structure the slab's atoms are marked (s) and the layer's (l), and z is from the slab's highest atom under the layer alone. Atoms count as bonded within 1.22 times the sum of their covalent radii plus 0.1 Å, and hollows of different stacking aren't told apart. Wavenumbers are with the slab held still, so by the reduced mass the stretch of a bond to one of its atoms is too low, by up to about half where that atom is much the lighter. The layer is held still too, so the stretch of a heavy atom's bond to one of its light atoms can be several times too low. The layer's copies are spectators, and whatever the equation names is added to them. Every structure has that same count, which stay whole on the slab but are arranged anew, and its energy is taken against the layer alone, as its own search arranged it, which needn't be the lowest way. What is added can squeeze the spectators into the rest of a small cell, which can cost more than on a wide face at this coverage. Only a metal atom that is added, bare or in a complex, may bond to spectators, and not if one of its ligands is their like. Any other bond to one counts as another species, and so as another step. Whether such a layer would form, or last at a process's temperature, isn't tested here. Each reactant and product is at its lowest found, in a cell of its own with the whole layer. But Rh(cod)(Cp)* was sought by landing the free molecule, so a lower form may lie behind a barrier. A path may pass through such a form, and the values still count from the given one.", "the_layer_alone_in_rev-vdW-DF2": {"copies_by_their_bonds": {"N to 3 Rh": 10, "N to 4 Rh": 4}}, "search": "The learned potential PET-MAD began 32 scans, tried tops in 128 further arrangements of the spectators, and refined the lowest. DFT tried 2 of its lowest paths, and a lower one may exist. Moves between sites, of the spectators too, are taken to be faster than the step.", "known_errors": ["Against 15 barriers of small molecules on Ru, Rh, Ir and NiAl, derived from measurements (three are those of functionals that match molecular beams, one of them RPBE), the mean absolute error was 0.41 eV (46% of the mean size) in rev-vdW-DF2, 0.50 (55%) in r²SCAN+rVV10, 0.35 (39%) in optB88-vdW and 0.16 (18%) in RPBE. On average rev-vdW-DF2 put the 7 from the gas 0.56 eV (77%) too low, the 5 splittings on the surface 0.29 eV (31%) too low and the 3 recombinations 0.28 eV (22%) too high. In rev-vdW-DF2, 29 differences between them of over 0.2 eV (0.87 on average) were 58% off, and 86% had the right sign. So rev-vdW-DF2 missed our pass mark (0.2 eV and 25%, with differences under 50% off and 85% right in sign). RPBE met it. Trends between faces are barely tested. No measured case had a halogen, a precursor or a large ligand, or was on Mo or a silicide.", "In all 26 whole reactions that were checked against tabulated enthalpies (of metal halides, carbonyls and RuO₄), all four methods put the way from the gaseous precursor to the film too far uphill, by a mean 1.6 to 1.9 eV a molecule (47% to 57% of the mean size). Their spread doesn't show this error, and how it's shared among the steps is unknown.", "That check is of clean faces. Among spectators only two values were checked, water's binding among O on Ru and CO's barrier to burning among O on Rh (with 0.44 of a layer, against the measured 0.5), and the mean absolute error was 0.18 eV (20% of the mean size) in rev-vdW-DF2, 0.33 (37%) in r²SCAN+rVV10, 0.18 (21%) in optB88-vdW and 0.27 (30%) in RPBE. These are too few for a pass.", "A lower arrangement may exist. A fragment that is no step's reactant has seldom had such a start.", "Of 161 random states and tops on covered faces, a search twice as long from another seed found one lower by over 0.1 eV for 29 (18%), by 1.12 eV at most, and only a higher one for 25. It found one for 1 of the 2 that had none.", "In 14 random cases with no spin in the narrower cells, VASP's r²SCAN+rVV10 gave the saddles' heights over their two ends within 0.008 eV of this program's on average (1.0% of their mean size), and 0.04 eV at worst."], "outcome": "The top is a saddle that was converged on DFT's forces, with a negative curvature along its mode. DFT relaxations from its two sides gave the structures before and after it. Those could stop at 0.05 eV/Å, so either may be a shelf and no true minimum.", "top_above_the_reactants_eV": {"covered": {"r²SCAN+rVV10": 3.07, "optB88-vdW": 2.74, "RPBE": 2.97}}, "top_above_the_free_molecule_eV": {"covered": {"r²SCAN+rVV10": 1.79, "optB88-vdW": 1.5, "RPBE": 3.47, "signs": "agree"}, "clean": {"rev-vdW-DF2": -2.71, "r²SCAN+rVV10": -3.29, "optB88-vdW": -2.7, "RPBE": 0.39}}, "rates": {"about": "By transition-state theory, at kT/h over the highest in free energy of the top and the two sides, with no tunnelling, diffusion or count of equivalent paths. Where two fragments meet, a constant is per site, and is to be multiplied by both coverages. The adsorbate's atoms vibrate harmonically on a rigid slab, with imaginary modes and those under 50 cm⁻¹ raised to that, which understates the entropy of what is loosely bound. They leave out the layer's own vibrations and the entropy of its arrangements. The products apart have no energy here, so no rise to them is counted.", "°C": [200, 300, 400], "forward": {"rev-vdW-DF2_zero_point_change_to_the_top_eV": -0.08, "rev-vdW-DF2_prefactor_over_the_top_at_300_°C_per_s": "7.8e+13", "log10_rate_constant_per_s": {"rev-vdW-DF2": [-16.9, -11.4, -7.6], "r²SCAN+rVV10": [-18.2, -12.5, -8.4], "optB88-vdW": [-14.6, -9.5, -5.9], "RPBE": [-17.1, -11.6, -7.7], "range": [3.6, 3.0, 2.5], "range_without_RPBE": [3.6, 3.0, 2.5]}}, "from_the_gas": {"about": "Of an ideal gas that is trapped at every collision, and then either leaves or takes this step, on 15 sites a nm². It assumes a free way to where the path begins, which may be a ready hole in the layer, so the real chance may be orders of magnitude lower.", "collisions_per_site_and_s_at_10_Pa": [4900.0, 4400.0, 4100.0], "log10_chance_per_collision_if_the_way_in_is_free": {"rev-vdW-DF2": [-24.7, -20.9, -18.2], "r²SCAN+rVV10": [-23.1, -19.6, -17.1], "optB88-vdW": [-20.0, -17.0, -14.9], "RPBE": [-41.0, -34.4, -29.7], "range": [21.0, 17.4, 14.8], "range_without_RPBE": [4.7, 3.9, 3.3]}}}, "in_rev-vdW-DF2": {"apart": {"Rh(cod)(Cp)*": "no bond to the slab"}, "along_the_path": {"before": {"eV_against_the_top_on_the_structures_mesh": -2.68, "parting_Rh1–C14_Å": 2.12, "bonded": "it lies clear of the slab"}, "top": {"eV_against_the_top_on_the_structures_mesh": 0.0, "parting_Rh1–C14_Å": 2.79, "bonded": "Rh to 1 Rh"}, "after": {"eV_against_the_top_on_the_structures_mesh": -2.17, "parting_Rh1–C14_Å": 6.44, "bonded": "Rh to 3 Rh; Rh to a spectator's N"}}, "at_the_top": {"bonds_to_the_slab_Å": {"Rh1–Rh(s)": [2.71]}, "own_bonds_Å": {"C2–C4": 1.34, "C4–C6": 1.5, "C6–C9": 1.55, "C9–C12": 1.5, "C12–C14": 1.35, "C14–C16": 1.51, "C2–C19": 1.51, "C16–C19": 1.56, "Rh1–C22": 2.37, "Rh1–C24": 2.22, "C22–C24": 1.42, "Rh1–C26": 2.13, "C24–C26": 1.45, "Rh1–C28": 2.25, "C26–C28": 1.44, "Rh1–C30": 2.37, "C22–C30": 1.43, "C28–C30": 1.42}, "bader_charge_e": 0.03, "bader_charges_e": {"Rh1": 0.29, "C2": -0.06, "C4": -0.06, "C6": 0.05, "C9": 0.02, "C12": -0.05, "C14": -0.07, "C16": 0.05, "C19": 0.05, "C22": -0.08, "C24": -0.08, "C26": -0.09, "C28": -0.09, "C30": -0.08}, "work_function_eV": {"the_layer_alone": 3.48, "with_it": 3.26}, "moment_of_the_cell_μB": 0.93, "wavenumbers_cm-1": "57i 31 44 51 63 75 80 91 101 104 117 147 170 187 230 232 239 285 312 332 403 490 496 500 526 596 660 689 730 748 748 776 781 793 805 812 837 841 851 855 900 920 957 972 984 986 1001 1010 1032 1035 1061 1076 1102 1148 1164 1190 1211 1232 1237 1244 1285 1293 1312 1319 1329 1346 1374 1383 1389 1399 1411 1433 1439 1459 1611 1638 2879 2918 2920 2927 2942 2968 2979 3002 3008 3023 3034 3038 3069 3118 3123 3138 3160", "to_the_nearest_spectators_Å": ["H27–H(l) 1.91", "H3–H(l) 1.91", "H25–H(l) 2.28"], "structure_Å": "Rh1 0.00 0.00 2.76; C2 2.10 2.46 3.33; H3 2.57 1.62 2.79; C4 1.60 3.49 2.63; H5 1.66 3.51 1.53; C6 0.82 4.60 3.26; H7 0.94 5.53 2.68; H8 1.19 4.80 4.27; C9 -0.70 4.26 3.28; H10 -1.09 4.50 2.28; H11 -1.20 4.96 3.98; C12 -1.10 2.86 3.63; H13 -2.00 2.48 3.13; C14 -0.55 2.06 4.57; H15 -1.08 1.14 4.81; C16 0.61 2.45 5.45; H17 0.59 1.84 6.37; H18 0.44 3.49 5.79; C19 2.04 2.35 4.83; H20 2.51 1.41 5.13; H21 2.66 3.15 5.28; C22 -0.35 -1.33 4.69; H23 -1.13 -1.17 5.44; C24 -0.51 -2.04 3.47; H25 -1.39 -2.60 3.17; C26 0.75 -1.99 2.76; H27 0.97 -2.58 1.87; C28 1.68 -1.25 3.58; H29 2.73 -1.08 3.36; C30 0.98 -0.84 4.75; H31 1.40 -0.26 5.57; Rh(s) -0.72 0.08 0.14; H(l) 2.58 -2.13 0.93; H(l) 3.87 2.42 1.65; H(l) -1.62 -4.27 1.63"}}, "notes": ["Rh(cod)(Cp)* is bound differently on the clean face (Rh to 5 Rh; C to 1 Rh (×5)), so the two faces' values are of unlike states.", "On the clean face, the reactants are still whole on both sides of the saddle, so it only changes how they're bound.", "The two faces' tops are bound in unlike ways, so their difference includes a change of path.", "In RPBE the reactant lies above the free molecule at this structure, so barriers and rates from that state mean little there."], "doubts": ["Some of these results are doubtful; see the notes after them."], "notes_on_the_results": {"doubts": ["Rh(cod)(Cp)* on the clean face has a ring that lies on the slab, and holds its Rh by only one carbon, so it's well on the way to splitting.", "The top has a moment, but r²SCAN+rVV10 would make the whole slab a magnet. So that method ran without spin, and its energy includes rev-vdW-DF2's change with spin, of -0.07 eV."]}, "run_times": ["a search for a fragment's layers with the learned potential PET-MAD (200 atoms): 6,459 s on 16 vCPUs (Intel Xeon).", "anneals by molecular dynamics, and relaxations with a learned potential, and not DFT (148 atoms): 104 s on one shared H100.", "relaxations with a learned potential, and not DFT (148 atoms): 1 s on one shared H100.", "rev-vdW-DF2 relaxation of a slab in our DFT code, 4 runs (148 atoms): 178 to 219 s each on 16 vCPUs (AMD EPYC).", "rev-vdW-DF2 single point on a slab in our DFT code, with a search for lower electronic states, 5 runs (148 to 179 atoms): 140 to 2,606 s each on 16 vCPUs (AMD EPYC, Intel Xeon).", "a search for a fragment's poses with the learned potential PET-MAD (151 atoms): 1,930 s on 16 vCPUs (Intel Xeon).", "a search for a step's saddles with the learned potential PET-MAD, 2 runs (151 to 179 atoms): 3,404 to 6,109 s each on 16 vCPUs (AMD EPYC).", "a search for a fragment's poses among spectators with the learned potential PET-MAD (179 atoms): 2,354 s on 16 vCPUs (Intel Xeon).", "rev-vdW-DF2 search for a saddle and its ends in our DFT code, with the learned potential PET-MAD choosing the steps, 2 runs (179 atoms): 13,075 to 40,502 s each on 16 vCPUs (Intel Xeon).", "r²SCAN+rVV10 single point on a slab in our DFT code, with a search for lower electronic states, 2 runs (148 to 179 atoms): 576 to 606 s each on 16 vCPUs (Intel Xeon).", "optB88-vdW single point on a slab in our DFT code, with a search for lower electronic states, 2 runs (148 to 179 atoms): 209 to 400 s each on 16 vCPUs (AMD EPYC, Intel Xeon).", "RPBE single point on a slab in our DFT code, with a search for lower electronic states, 2 runs (148 to 179 atoms): 284 to 329 s each on 16 vCPUs (AMD EPYC, Intel Xeon).", "rev-vdW-DF2 relaxation of a held top in our DFT code, with the learned potential PET-MAD choosing the steps (179 atoms): 801 s on 16 vCPUs (Intel Xeon).", "rev-vdW-DF2 force constants of an adsorbate by finite differences in our DFT code, 6 runs (179 atoms): 2,682 to 6,886 s each on 16 vCPUs (AMD EPYC, Intel Xeon)."]}